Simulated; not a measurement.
{"formula": "Mn0.75Ti0.25B", "space_group": "Pnma", "property": "random alloy", "of": {"alloy": "Mn1-xTixB", "x": 0.25}, "method": {"name": "r²SCAN on a special quasirandom cell of 64 atoms, at 0 K and without the entropy of mixing", "program": "The DFT code, and icet 4.0 for the arrangement", "known_error": "We have no test on such alloys, and in our tests on eight alloys of two metals, the mixing energy missed the measured or fitted one by 17 meV per atom on average, and by 48 in Cu–Au."}, "notes": ["The cell's spins were started in the ferromagnetic order that was found for MnB. No other start was tried, so a lower state may exist, and a real alloy's spins may be disordered. The mixing energy is taken from each end member's own lowest state, which for TiB has no moments.", "In our tests on metals, r²SCAN made strong magnets' moments 14% too large on average, and gave moments to many that have no magnetic order, which can also shift a mixing energy.", "The distances are means over each shared site's 7 nearest atoms."], "values": {"mixing_energy_meV_per_atom": 43.2, "interaction_parameter_eV_per_shared_site": 0.461, "formation_energy_eV_per_atom": -0.531, "net_spin_moment_μB_per_atom": 0.7, "mean_sizes_of_spin_moments_in_atomic_spheres_μB": {"Ti": 0.25, "Mn": 2.06, "B": 0.07}, "density_g_per_cm3": 6.01, "volume_Å3_per_atom": 8.83, "volume_above_vegards_law_percent": -0.3, "mean_nearest_neighbour_distances_Å": {"Mn–B": 2.22, "Ti–B": 2.27}}, "structure": {"cell": {"a": 5.632, "b": 2.964, "c": 4.233}, "sites": [[{"Mn": 0.75, "Ti": 0.25}, "4c", 0.1747, 0.25, 0.1211], ["B", "4c", 0.0324, 0.25, 0.6085]], "relaxed_in": "r²SCAN", "starting_structure": "one between the relaxed MnB and TiB, both begun in the structure of MnB, which is a measured one from the Crystallography Open Database"}, "ground_state": {"method": "r²SCAN", "program": "dft", "energy_above_hull_meV_per_atom": 121}, "notes_on_the_results": {"notes": ["Among measured and predicted phases the hull is of MnB (Pnma), TiB2 (P6/mmm) and Mn, and lies 78 meV per atom below the end members in this structure, from which the mixing energy is taken.", "The mixing energy takes the end members on the cell's own k-points, and would be 43.3 meV per atom with them on their usual meshes. In our tests on small cells of metals, the k-points left errors of up to 4 meV per atom in the mixing energy.", "Of its spins, 7 of the 7 on Ti ended against the net moment, and none had turned over.", "The structure is the supercell's average, in MnB's symmetry, and the atoms lie up to 0.11 Å from its sites. A learned potential took the relaxation's first steps, and DFT finished it.", "The formation energy is relative to ω-Ti (lower in r²SCAN than its usual form), antiferromagnetic δ-Mn (lower in r²SCAN than its usual form) and α-rhombohedral B."]}, "run_times": {"this_property": ["r²SCAN single point, 12 runs (8 atoms): from 6 s (120 k-points, spin-polarised) to 18 s (630 k-points, spin-polarised, light settings) on 4 vCPUs (AMD EPYC), summing to 2.4 min.", "r²SCAN single point, 14 runs (spin-polarised): from 6 s (16 atoms, 350 k-points, light settings) to 17 s (16 atoms, 630 k-points) on 16 vCPUs (AMD EPYC), summing to 2.1 min.", "r²SCAN relaxation, 4 runs (spin-polarised): from 8 s (8 atoms, 540 k-points, 6 steps) to 28 s (16 atoms, 324 k-points, 8 steps) on 16 vCPUs (AMD EPYC), summing to 66 s.", "r²SCAN single point with band energies (8 atoms, 1,296 k-points, bands at 510 k-points, spin-polarised): 13 s on 16 vCPUs (AMD EPYC).", "The learned potential PET-MAD, first guess at the structure, which DFT may not use (8 atoms): 12 s on 4 vCPUs (AMD EPYC).", "r²SCAN single point, 10 runs (8 atoms): from 5 s (500 k-points, light settings) to 36 s (1,440 k-points) on 4 vCPUs (AMD EPYC), summing to 2.3 min.", "r²SCAN single point, 5 runs (spin-polarised): from 6 s (8 atoms, 500 k-points, light settings) to 5.3 min (64 atoms, 180 k-points) on 16 vCPUs (AMD EPYC), summing to 6.1 min.", "r²SCAN relaxation, 2 runs: 9 s (8 atoms, 432 k-points, 7 steps) and 3.8 min (64 atoms, 80 k-points, spin-polarised, 5 steps) on 16 vCPUs (AMD EPYC).", "r²SCAN single point with band energies (8 atoms, 500 k-points, bands at 420 k-points): 5 s on 16 vCPUs (AMD EPYC).", "The learned potential PET-OMat, relaxations of the shaken end members, with the choice of their supercell (64 atoms): 14 s on 4 vCPUs (AMD EPYC).", "icet and the learned potential PET-OMat, search for a special quasirandom structure, and its relaxation to start DFT from (64 atoms): 25 s on 4 vCPUs (AMD EPYC).", "Together these used 4.0 vCPU-hours.", "Its runs, timed or not, include those on its pure end members."]}}